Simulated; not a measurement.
{"film": "PtSi", "face": "PtSi(011)", "precursor": "Pt(MeCp)(CH3)3", "co_reactants": ["Si2H6"], "abbreviations": {"MeCpH": "1-methylcyclopentadiene, C6H8", "MeCp": "methylcyclopentadienyl, C6H7"}, "about": "A calculated cycle of thermal atomic layer deposition (ALD), in growth on one face of the film itself, so it says nothing of nucleation on another material. Its values are calculated, and use a measurement only where they say so. The precursor and the process may never have been tried, and volatility wasn't calculated. * marks an adsorbed species, (g) a gas and (s) a solid. Formulas show which atoms are joined, and no multiple bonds.", "caveat": "In rev-vdW-DF2's tests of this slab with Cl, CO and an adatom, a finer k-mesh than the energies' moved an energy of adsorption by up to 0.02 eV (1.4%), and more held layers by 0.11 eV (9.7%), where the percentages are of those energies' mean size.", "series": ["Thermal ALD on PtSi(011) with Si2H6, in which the metal's precursor changes", "Thermal ALD on PtSi(011) from Pt(MeCp)(CH3)3, in which the co-reactant changes", "Thermal ALD from Pt(MeCp)(CH3)3 and Si2H6, in which the film or its face changes"], "conditions": "Pt(MeCp)(CH3)3 at 10 Pa for 2 s, then Si2H6 at 100 Pa for 10 s, each followed by 5 s in vacuum.", "method": {"slab": "The slab was cut from the crystal at rev-vdW-DF2's lattice (a = 5.657, b = 3.626, c = 5.967 Å), and is 8.2 Å thick, with its lowest 50% of atoms held and Si outermost. In rev-vdW-DF2 it had the lowest surface energy of 37 endings of 9 low-index faces that aren't polar, each in its smallest cell, at chemical potentials midway between those of the film's equilibria with its two neighbouring solids.", "dft": "Plane-wave PAW DFT in our DFT code. Each adsorbed fragment and each step was calculated alone on a slab about 11 to 14 Å wide. Learned potentials proposed poses and paths, and rev-vdW-DF2 gave the structures and the adsorbates' harmonic vibrations. r²SCAN+rVV10, optB88-vdW and RPBE are single points on those. optB88-vdW is close kin to rev-vdW-DF2, so their agreement shows little. RPBE has no dispersion, and can leave a molecule unbound on those structures, which acts as a false barrier to its landing, so its kinetics means little for bulky precursors.", "network": "The steps were listed by rule: the loss of each ligand, the scissions of small fragments, chosen transfers of H and of ligands, and the ways to volatile products. A step outside that list may be faster. A metal complex or silane that any of our cycles doses is taken only in the pose in which it lands, even where a step makes it on the face. Some have a form that is lower by 0.2 to about 2 eV, so such a step can be far too slow. A larger ligand breaks down only by the one or two routes that a rough search with the learned potential PET-MAD found easiest, and takes H in one order. That choice matters: for one Ru precursor, adding other cycles' carbon fragments cut the growth 7 to 600 times, and the precursor's own deposition thousands of times.", "rates": "Harmonic transition-state theory, on the adsorbates' own modes less a saddle's lowest, with those under 50 cm⁻¹ raised to that, and ideal gases with their full entropy. There's no tunnelling, and equivalent paths count once. Diffusion and a molecule's landing in its adsorbed state are assumed to have no barrier. An atom joins or leaves a solid, with no barrier, as a bare adatom. On a flat face a lone one usually lies well above the solid, so the last ligand may leave more easily at a real step or island. A metal atom can also do so with one of the face's O, as at a kink, and in a further run with one halogen. Either can give etching, which may or may not be real. Where DFT's layers of a compound film's own elements, or of Al or Zn, gather into islands, atoms also pass straight between those and the solids, which can speed etching as well as growth, though a step's values are a lone adatom's. Other atoms first have to leave theirs.", "simulation": "Our own mean-field rate equations, with 15 sites a nm² and nothing fitted to measurements, ran from the clean face for up to 100 cycles. Residues can go on building up for thousands, so even a growth that isn't marked as still changing may later fall, or stop. By-products never return, one with a metal, Si or B but no C or H leaves no faster than its vapour pressure in that functional allows (where it isn't also a reactant, and the calculated solids and 100 Pa of O2 can make it up; RPBE's is often many powers of ten above the others', and can give false etching), and the face keeps its structure. In a cycle, residues stay on top and block the face, and a solid that their chemical potentials favour is only noted. The precursor was also run by itself, on the steps that all its cycles on this face share, and once more with its metal's carbides, nitrides, oxides and phosphides free to grow and one atomic layer of the film within reach. Any carbon of its own can also become graphite, with no barrier, in a third such run, and in no other. In those three its own O, and its N except on a nitride, are crowded as its other fragments are. No other solid has a surface of its own, so the model can miss the growth of an oxide that ends a real window. The cycles ended sooner only where they repeated exactly, or were very slow to integrate. Any others are marked as still changing if their deposit varied by over 5% plus 0.005 atoms a nm² in the last 30, unless they swing. A swing's mean can depend on the time steps. The metal and each calculated compound of the film's two elements can grow, with no barrier to nucleation or to mixing, though a bare metal atom reaches a compound only through its pure solid, and one atomic layer of the earlier film can react in each cycle, or in the whole of a reactant's run by itself. Many windows rest on that depth. Pt2Si3 is left out, as it's unstable to PtSi and Si at 300 °C in all four functionals. Si or B that nothing takes up stays adsorbed, so its dose limits itself by assumption. Bare foreign adatoms that are under 1e-20 a site name no solid, unless the face also holds islands of them, or bare carbon chains.", "crowding": "A fragment's binding weakens as in DFT's layers of it, or of one with the same two or more atoms other than H, and steeply beyond the densest, which a small cell can make too sharp for a large ligand. Any other, and NH3, is raised by the layer's spreading pressure times its van der Waals footprint, and if it's volatile by at most its binding. Any attraction in DFT's layers is left out, unless single atoms gather into islands. A gas with a calculated vapour pressure counts as volatile above 1e-4 Pa, a sharp switch that can itself start or stop the growth. Only this cycle's own layers lend their curves, so another cycle on this face may crowd the same fragment differently. A molecule that may lie on top of the layer takes almost no room, so one that evaporates slowly can pile up past a layer. A metal complex's saddle is raised as its reactants are, and any other by the mean of its two sides. There are no hydrogen bonds between unlike species, so NH3 and H2O are hindered too much. In 5678 of our rev-vdW-DF2 calculations of a fragment or a saddle in a layer of another, made after this rule was chosen, the mean rise was 0.52 eV, and 0.80 eV by this rule, whose mean error was 0.50 eV (77% of the rises' mean size). 40% of those layers were of O, CO, Cl or F, and 75% on pure metals. A full layer can jam, since a step's products need their whole size in it, which can give a false lack of growth. Growth can be very sensitive to those sizes: making one residue 7% smaller cut one cycle's a hundredfold, and giving fragments that differ only in H their own sizes, in place of one, moved some onsets by over 200 K, in several functionals alike. The model also assumes that H crowds only H, that bare metal atoms crowd only each other, that a co-reactant's own O, N, halogen, Si, B, Al or Zn species crowd only each other (but for O beside a halide or oxide precursor), and that all the rest crowd each other. In DFT's layers those groups do crowd each other. The assumption stands in for a real layer's defects and for reactions on top of it, so the groups' amounts can add up to more than a real face holds. One further run has a single group. Where a layer was calculated in two cells, and its lone fragment binds more strongly in the wider one than in the narrower, that gain is left out, as is any smaller repulsion."}, "checks_against_measurements": ["This model missed our pass mark against published processes (70% of each outcome right, and temperatures within 50 K, better than guessing their median and 75% in order). So did an earlier version, whose cases guided its changes. It ran at its own doses, on flat faces, and is fitted to no case, but wasn't built blind to any. Growth counted, self-limited or not, at any temperature that the paper tried, unless one foreign solid stayed favoured. The figures are rev-vdW-DF2's. Its new cases are too few for a pass. Of 6 processes that grew the metal, it grew it in 3, but all of those are just old cases with one more dose. In 6 that grew an oxide or a nitride, it grew no metal, but nothing else either. For 7 precursors, its temperatures of decomposition were a mean 219 K from the published ones (42% of the absolute temperature; +162 K with its sign), or 120 K (23%; +40 K) if their carbon can become graphite, against 85 K for guessing their median. Many of the published ones are only upper bounds, and one is disputed. On the old cases, which are no test of the changes, it grew the metal in 19 of the 24 that did (RPBE in 4, and rev-vdW-DF2 in 2 if every adsorbate crowds every other), and wrongly in 3 of the 11 that didn't. It was off by 78 K (16%; +58 K) in 18 lowest reported temperatures of growth, against 47 K for guessing, and by 267 K (50%; +255 K) in 8 of decomposition, or 126 K (24%; +37 K) with graphite, against 86 K. Temperatures outside 50 to 650 °C count as those ends, and without graphite 9 of the 15 precursors didn't decompose below 650 °C. Most of the processes that grew the metal burn the ligands of Ru, Rh or Ir, and none confirms the model's growth from a chloride, or of a silicide or an aluminide.", "Against the tabulated enthalpies of 26 whole reactions of 12 precursors (halides, carbonyls and RuO₄), for each molecule of precursor, the mean absolute error was 1.57 eV (47% of the mean size) in rev-vdW-DF2, 1.59 (47%) in r²SCAN+rVV10, 1.94 (57%) in optB88-vdW and 1.76 (52%) in RPBE. Every one was too far uphill in every method, so the methods' spread doesn't show this error. VASP repeated three of them in all but RPBE, and was a further 0.05 to 0.36 eV uphill (2% to 13% of the error). In rev-vdW-DF2, 93 differences between them of over 0.3 eV (5.1 on average) were 15% off, and 95% had the right sign. So rev-vdW-DF2 missed our pass mark (0.5 eV and 15%). For 3 that burn two precursors' ligands, the mean absolute error was 5.53 eV (8.9% of the mean size) in rev-vdW-DF2, 4.46 (7.1%) in r²SCAN+rVV10, 5.67 (9.1%) in optB88-vdW and 4.88 (7.8%) in RPBE. So rev-vdW-DF2 missed our pass mark (the same).", "Against 15 barriers of small molecules on Ru, Rh, Ir and NiAl, derived from measurements (three are those of functionals that match molecular beams, one of them RPBE), the mean absolute error was 0.41 eV (46% of the mean size) in rev-vdW-DF2, 0.50 (55%) in r²SCAN+rVV10, 0.35 (39%) in optB88-vdW and 0.16 (18%) in RPBE. On average rev-vdW-DF2 put the 7 from the gas 0.56 eV (77%) too low, the 5 splittings on the surface 0.29 eV (31%) too low and the 3 recombinations 0.28 eV (22%) too high. In rev-vdW-DF2, 29 differences between them of over 0.2 eV (0.87 on average) were 58% off, and 86% had the right sign. So rev-vdW-DF2 missed our pass mark (0.2 eV and 25%, with differences under 50% off and 85% right in sign). RPBE met it. Trends between faces are barely tested. No measured case had a halogen, a precursor or a large ligand, or was on Mo or a silicide.", "Against 9 binding energies of H, O and small molecules on Ru, Rh and Ir, derived from measurements, the mean absolute error was 0.33 eV (29% of the mean size) in rev-vdW-DF2, 0.49 (43%) in r²SCAN+rVV10, 0.33 (29%) in optB88-vdW and 0.29 (25%) in RPBE. In rev-vdW-DF2, all of them were too strong. RPBE's error is mostly that of NH₃ and two alkanes, which it binds too weakly or not at all. In rev-vdW-DF2, 7 differences between them of over 0.2 eV (0.61 on average) were 25% off, and 100% had the right sign. So rev-vdW-DF2 missed our pass mark (0.2 eV and 25%, with differences under 50% off and 85% right in sign). Trends between faces are barely tested. No measured case had a halogen, a precursor or a large ligand, or was on Mo or a compound."], "this_network": {"fragments": 70, "steps": {"with a saddle": 97, "with no saddle on their lowest proposed path": 2, "with an estimated top": 2}, "layers": 11}, "how_steps_are_given": "Each functional's list is the reaction energy and the barrier (electronic, in eV), and log10 of the rate constant per second at 200, 300 and 400 °C. All are for the bare face, and count from reactants that lie apart, so crowding changes them. A rate is the constant times each reactant's coverage, and a landing's is for one site at its dose's pressure. The bonds and the prefactor are rev-vdW-DF2's, and the prefactor goes with the electronic barrier at 300 °C. The lists of fastest steps rank only scissions, chosen transfers and desorption, and not additions or most other reverse steps, which may be faster.", "cycle": {"simulation": "rev-vdW-DF2's at 400 °C", "outcome": "no growth of PtSi, with solid C favoured", "route": "A closed route for one unit of film, which doesn't run at any useful rate. It's pieced together from the commonest steps in any of that simulation's cycles, with a preference for taking up a co-reactant and for ordinary by-products.", "net": {"reaction": "Pt(MeCp)(CH3)3(g) + 1/2 Si2H6(g) → PtSi(s) + cyclo[C(CH2)CHCHCHCH](g) + 3/2 C2H4(g) + 7/2 H2(g)", "electronic energy, and free energy at 200, 300 and 400 °C with each gas at 1 bar, in eV": {"rev-vdW-DF2": [0.03, -3.11, -3.64, -4.19], "r²SCAN+rVV10": [0.36, -2.78, -3.31, -3.86], "optB88-vdW": [0.08, -3.06, -3.6, -4.14], "RPBE": [-0.02, -3.15, -3.69, -4.23]}, "agreement": "The functionals agree on the sign at 300 °C, where they differ by up to 0.38 eV, or 11% of its mean size.", "by_other_methods": {"about": "Enthalpy at 298 K, partly from measurement. The gases and the solid's free atoms are in each method, in Gaussians, with rev-vdW-DF2's vibrations. The atoms condense by their elements' measured enthalpies of sublimation (CRC Handbook, 2000), and a compound forms from its elements in rev-vdW-DF2. It has no spin–orbit coupling, whose lowering of a heavy atom would put deposition further downhill. No rate or simulation uses it. Against the tabulated enthalpies of 12 reductions of gaseous halides and oxides by H₂, the mean absolute error was 0.46 eV (20% of the mean size) in ωB97M-V, 0.55 (23%) in ωB97M(2) and 0.35 (15%) in CCSD(T). So ωB97M-V missed our pass mark (0.5 eV and 15%). On the 26 reactions by which the slabs' methods were checked, the mean absolute error was 0.72 eV (21% of the mean size) in ωB97M-V, 0.85 (25%) in ωB97M(2) and 0.32 (9.4%) in CCSD(T). On the 3 that burn ligands, the mean absolute error was 1.68 eV (2.7% of the mean size) in ωB97M-V, 1.68 (2.7%) in ωB97M(2) and 0.32 (2.1%) in CCSD(T) (on the 1 that gave a value). No scored case had Rh or Ir.", "enthalpy_at_25_°C_eV": {"CCSD(T)": -0.57, "ωB97M-V": -0.7, "ωB97M(2)": -0.17}}}, "doses": [{"dose": "Pt(MeCp)(CH3)3", "sum": "Pt(MeCp)(CH3)3(g) + Si* → PtSi(s) + cyclo[C(CH2)CHCHCHCH](g) + 3/2 C2H4(g) + 2 H2(g)", "steps": [{"step": "Pt(MeCp)(CH3)3(g) → Pt(MeCp)(CH3)3*", "rev-vdW-DF2": [-1.02, 0.0, 3.7, 3.6, 3.6], "r²SCAN+rVV10": [-1.26, 0.0, 3.7, 3.6, 3.6], "optB88-vdW": [-1.12, 0.0, 3.7, 3.6, 3.6], "RPBE": [0.07, 0.07, -3.0, -2.7, -2.4]}, {"step": "Pt(MeCp)(CH3)3* → Pt(MeCp)(CH3)2* + CH3*", "rev-vdW-DF2": [-2.87, 0.6, 6.9, 7.9, 8.7], "r²SCAN+rVV10": [-3.25, 6.4, 7.6, 8.4], "optB88-vdW": [-2.82, 7.5, 8.4, 9.1], "RPBE": [-2.16, 0.7, 5.8, 7.1, 7.9], "bonds_at_the_saddle": "Pt–C 2.33 Å", "log10_prefactor": 13.2}, {"step": "Pt(MeCp)(CH3)2* → Pt(CH3)2* + (MeCp)*", "rev-vdW-DF2": [-0.61, 0.31, 10.0, 10.5, 10.9], "r²SCAN+rVV10": [-0.74, 0.35, 9.6, 10.2, 10.6], "optB88-vdW": [-0.54, 0.33, 9.8, 10.4, 10.8], "RPBE": [-1.12, 0.32, 9.8, 10.4, 10.8], "bonds_at_the_saddle": "Pt–C 2.76 Å", "log10_prefactor": 13.3}, {"step": "(MeCp)* → cyclo[C(CH2)CHCHCHCH]* + H*", "rev-vdW-DF2": [-0.71, 0.9, 4.9, 6.5, 7.5], "r²SCAN+rVV10": [-0.91, 0.95, 4.4, 6.0, 7.2], "optB88-vdW": [-0.75, 0.8, 6.0, 7.3, 8.3], "RPBE": [-0.6, 0.88, 5.1, 6.6, 7.6], "bonds_at_the_saddle": "C–H 1.79 Å", "log10_prefactor": 14.3}, {"step": "cyclo[C(CH2)CHCHCHCH]* → cyclo[C(CH2)CHCHCHCH](g)", "rev-vdW-DF2": [2.81, 2.81, -10.8, -5.7, -2.2], "r²SCAN+rVV10": [3.29, 3.29, -15.8, -9.9, -5.7], "optB88-vdW": [2.76, 2.76, -10.3, -5.3, -1.8], "RPBE": [1.64, 1.64, 1.7, 4.6, 6.6], "log10_prefactor": 19.0}, {"step": "Pt(CH3)2* → Pt(CH3)* + CH3*", "rev-vdW-DF2": [-0.85, 0.0, 12.8, 12.8, 12.8], "r²SCAN+rVV10": [-0.98, 0.0, 13.0, 13.1, 13.1], "optB88-vdW": [-0.86, 0.0, 13.0, 13.1, 13.0], "RPBE": [-0.94, 0.0, 13.0, 13.0, 13.0], "bonds_at_the_saddle": "Pt–C 3.02 Å", "log10_prefactor": 12.8}, {"step": "Pt(CH3)* → Pt* + CH3*", "rev-vdW-DF2": [-0.53, 0.36, 8.0, 8.7, 9.1], "r²SCAN+rVV10": [-0.62, 0.33, 8.4, 9.0, 9.4], "optB88-vdW": [-0.53, 0.32, 8.4, 9.0, 9.4], "RPBE": [-0.22, 0.46, 7.0, 7.8, 8.4], "bonds_at_the_saddle": "Pt–C 2.85 Å", "log10_prefactor": 11.8}, {"step": "CH3* → CH2* + H*", "times": "3", "rev-vdW-DF2": [0.87, 1.88, -6.5, -3.2, -0.9], "r²SCAN+rVV10": [0.83, 2.0, -7.8, -4.3, -1.8], "optB88-vdW": [0.9, 1.95, -7.2, -3.8, -1.4], "RPBE": [1.0, 2.07, -8.6, -4.9, -2.3], "bonds_at_the_saddle": "C–H 1.79 Å", "log10_prefactor": 13.3}, {"step": "2 CH2* → C2H4*", "times": "3/2", "rev-vdW-DF2": [-1.33, 0.98, 4.3, 6.1, 7.3], "r²SCAN+rVV10": [-1.36, 1.03, 3.7, 5.6, 6.9], "optB88-vdW": [-1.36, 0.9, 5.1, 6.7, 7.9], "RPBE": [-1.52, 0.82, 5.9, 7.4, 8.4], "bonds_at_the_saddle": "C–C 2.93 Å", "log10_prefactor": 14.6}, {"step": "C2H4* → C2H4(g)", "times": "3/2", "rev-vdW-DF2": [1.8, 1.8, -1.3, 1.9, 4.1], "r²SCAN+rVV10": [2.14, 2.14, -4.9, -1.1, 1.6], "optB88-vdW": [1.76, 1.76, -0.9, 2.2, 4.4], "RPBE": [1.32, 1.32, 3.8, 6.1, 7.7], "log10_prefactor": 17.7}, {"step": "2 H* → H2*", "times": "2", "rev-vdW-DF2": [1.23, 1.66, -3.5, -0.6, 1.4], "r²SCAN+rVV10": [1.59, 1.9, -6.1, -2.7, -0.3], "optB88-vdW": [1.2, 1.7, -4.0, -1.0, 1.1], "RPBE": [1.2, 1.7, -3.9, -0.9, 1.2], "bonds_at_the_saddle": "H–H 0.98 Å", "log10_prefactor": 14.0}, {"step": "H2* → H2(g)", "times": "2", "rev-vdW-DF2": [0.05, 0.05, 11.8, 11.7, 11.6], "r²SCAN+rVV10": [0.05, 0.05, 11.8, 11.8, 11.7], "optB88-vdW": [0.07, 0.07, 11.6, 11.5, 11.5], "RPBE": [-0.01, 0.0, 12.4, 12.3, 12.1], "log10_prefactor": 12.2}, {"step": "Pt* → Pt(s)", "reaction_energy_eV": {"rev-vdW-DF2": -0.51, "r²SCAN+rVV10": -0.51, "optB88-vdW": -0.49, "RPBE": -0.42}}, {"step": "Pt(s) + Si* → PtSi(s)", "reaction_energy_eV": {"rev-vdW-DF2": -1.54, "r²SCAN+rVV10": -1.6, "optB88-vdW": -1.52, "RPBE": -1.53}}]}, {"dose": "Si2H6", "sum": "1/2 Si2H6(g) → 3/2 H2(g) + Si*", "steps": [{"step": "Si2H6(g) → Si2H6*", "times": "1/2", "rev-vdW-DF2": [-0.35, 0.0, 5.0, 5.0, 4.9], "r²SCAN+rVV10": [-0.37, 0.0, 5.0, 5.0, 4.9], "optB88-vdW": [-0.44, 0.0, 5.0, 5.0, 4.9], "RPBE": [0.22, 0.22, 0.3, 1.0, 1.5]}, {"step": "Si2H6* → SiH3SiH2* + H*", "times": "1/2", "rev-vdW-DF2": [-1.4, 0.25, 9.8, 10.1, 10.4], "r²SCAN+rVV10": [-1.71, 0.18, 10.5, 10.7, 10.9], "optB88-vdW": [-1.34, 0.33, 9.0, 9.5, 9.8], "RPBE": [-1.36, 0.28, 9.5, 9.9, 10.2], "bonds_at_the_saddle": "Si–H 1.71 Å", "log10_prefactor": 12.3}, {"step": "SiH3SiH2* → SiH2* + SiH3*", "times": "1/2", "rev-vdW-DF2": [-0.44, 0.71, 5.1, 6.4, 7.4], "r²SCAN+rVV10": [-0.54, 0.79, 4.4, 5.8, 6.8], "optB88-vdW": [-0.37, 0.82, 4.1, 5.5, 6.6], "RPBE": [-0.27, 0.89, 3.3, 4.9, 6.1], "bonds_at_the_saddle": "Si–Si 2.64 Å", "log10_prefactor": 12.7}, {"step": "SiH3* → SiH2* + H*", "times": "1/2", "rev-vdW-DF2": [-0.28, 0.72, 4.3, 5.6, 6.5], "r²SCAN+rVV10": [-0.41, 0.74, 4.1, 5.4, 6.3], "optB88-vdW": [-0.21, 0.81, 3.4, 4.8, 5.8], "RPBE": [-0.11, 0.95, 1.8, 3.5, 4.7], "bonds_at_the_saddle": "Si–H 1.77 Å", "log10_prefactor": 11.9}, {"step": "SiH2* → SiH* + H*", "rev-vdW-DF2": [-0.39, 0.61, 7.3, 8.3, 9.0], "r²SCAN+rVV10": [-0.42, 6.9, 8.0, 8.7], "optB88-vdW": [-0.35, 0.68, 6.6, 7.7, 8.5], "RPBE": [-0.4, 0.62, 7.3, 8.3, 9.0], "bonds_at_the_saddle": "Si–H 1.89 Å", "log10_prefactor": 13.7}, {"step": "SiH* → Si* + H*", "rev-vdW-DF2": [-0.32, 0.44, 9.1, 9.8, 10.3], "r²SCAN+rVV10": [-0.53, 0.49, 8.6, 9.4, 9.9], "optB88-vdW": [-0.29, 0.46, 8.8, 9.6, 10.1], "RPBE": [-0.44, 0.46, 8.8, 9.6, 10.1], "bonds_at_the_saddle": "Si–H 1.93 Å", "log10_prefactor": 13.6}, {"step": "2 H* → H2*", "times": "3/2", "values": "as above"}, {"step": "H2* → H2(g)", "times": "3/2", "values": "as above"}]}]}, "competing_reactions": {"fastest_steps_of_each_reactant_and_ligand": {"Pt(MeCp)(CH3)3*": [{"step": "Pt(MeCp)(CH3)3* → Pt(MeCp)(CH3)3(g)", "rev-vdW-DF2": [1.02, 1.02, 8.1, 9.8, 11.0], "r²SCAN+rVV10": [1.26, 1.26, 5.5, 7.7, 9.2], "optB88-vdW": [1.12, 1.12, 7.0, 8.9, 10.2], "RPBE": [-0.07, 0.0, 13.0, 13.1, 13.1], "log10_prefactor": 18.7}, {"step": "Pt(MeCp)(CH3)3* → Pt(MeCp)(CH3)2* + CH3*", "values": "as above"}, {"step": "Pt(MeCp)(CH3)3* → Pt(cyclo[C(CH2)CHCHCHCH])(CH3)3* + H*", "rev-vdW-DF2": [-0.86, 0.85, 5.3, 6.6, 7.5], "r²SCAN+rVV10": [-1.14, 0.82, 5.6, 6.8, 7.7], "optB88-vdW": [-0.8, 0.86, 5.2, 6.5, 7.5], "RPBE": [-0.75, 0.85, 5.3, 6.6, 7.5], "bonds_at_the_saddle": "C–H 1.60 Å", "log10_prefactor": 14.1}], "Si2H6*": [{"step": "Si2H6* → Si2H6(g)", "rev-vdW-DF2": [0.35, 0.35, 11.6, 12.1, 12.4], "r²SCAN+rVV10": [0.37, 0.37, 11.4, 11.9, 12.2], "optB88-vdW": [0.44, 0.44, 10.6, 11.3, 11.7], "RPBE": [-0.22, 0.0, 13.0, 13.1, 13.1], "log10_prefactor": 15.2}, {"step": "Si2H6* → SiH3SiH2* + H*", "values": "as above"}, {"step": "Si2H6* → 2 SiH3*", "rev-vdW-DF2": [-1.56, 6.4, 7.4, 8.1], "r²SCAN+rVV10": [-1.85, 0.48, 7.1, 8.0, 8.6], "optB88-vdW": [-1.5, 0.64, 5.4, 6.5, 7.4], "RPBE": [-1.53, 0.73, 4.5, 5.8, 6.7], "bonds_at_the_saddle": "Si–Si 2.54 Å", "log10_prefactor": 12.2}], "CH3*": [{"step": "CH3* → CH2* + H*", "values": "as above"}, {"step": "CH3* → CH3(g)", "rev-vdW-DF2": [3.03, 3.03, -14.7, -9.3, -5.6], "r²SCAN+rVV10": [3.08, 3.08, -15.2, -9.8, -6.0], "optB88-vdW": [2.99, 2.99, -14.3, -9.0, -5.3], "RPBE": [2.65, 2.65, -10.7, -6.0, -2.8], "log10_prefactor": 17.3}], "(MeCp)*": [{"step": "(MeCp)* → cyclo[C(CH2)CHCHCHCH]* + H*", "values": "as above"}]}, "the_precursor_alone": {"about": "One dose and purge of the precursor on the clean face at 400 °C, in rev-vdW-DF2's simulation.", "gases_given_off_less_taken_up_per_nm2": {"H2(g)": 1.8, "Pt(MeCp)(CH3)3(g)": -1.1, "C2H4(g)": 0.32, "cyclo[C(CH2)CHCHCHCH](g)": 0.027}, "left_on_each_nm2": {"CH3*": 2.5, "cyclo[C(CH)CCHCHCH]*": 1.0, "H*": 0.15}, "one_of_its_routes": "5 PtSi(s) + Pt(MeCp)(CH3)3(g) → Pt6Si5(s) + cyclo[C(CH)CCHCHCH]* + 3/2 H2(g) + 3 CH3*", "steps": [{"step": "Pt(MeCp)(CH3)3(g) → Pt(MeCp)(CH3)3*", "values": "as above"}, {"step": "Pt(MeCp)(CH3)3* → Pt(MeCp)(CH3)2* + CH3*", "values": "as above"}, {"step": "Pt(MeCp)(CH3)2* → Pt(CH3)2* + (MeCp)*", "values": "as above"}, {"step": "(MeCp)* → cyclo[C(CH2)CHCHCHCH]* + H*", "values": "as above"}, {"step": "cyclo[C(CH2)CHCHCHCH]* → cyclo[C(CH2)CCHCHCH]* + H*", "note": "Its top isn't a converged saddle, but is held where a learned potential's was.", "rev-vdW-DF2": [0.45, 1.58, -1.6, 1.1, 3.0], "r²SCAN+rVV10": [0.41, 1.71, -2.9, 0.0, 2.0], "optB88-vdW": [0.43, 1.59, -1.7, 1.0, 2.9], "RPBE": [0.33, 1.34, 1.0, 3.2, 4.8], "log10_prefactor": 15.0}, {"step": "cyclo[C(CH2)CCHCHCH]* → cyclo[C(CH)CCHCHCH]* + H*", "rev-vdW-DF2": [-0.11, 1.32, 0.6, 2.8, 4.4], "r²SCAN+rVV10": [-0.25, 1.38, -0.1, 2.3, 3.9], "optB88-vdW": [-0.16, 1.34, 0.3, 2.6, 4.2], "RPBE": [-0.44, 1.12, 2.7, 4.5, 5.8], "bonds_at_the_saddle": "C–H 1.53 Å", "log10_prefactor": 14.4}, {"step": "Pt(CH3)2* → Pt(CH3)* + CH3*", "values": "as above"}, {"step": "Pt(CH3)* → Pt* + CH3*", "values": "as above"}, {"step": "2 H* → H2*", "times": "3/2", "values": "as above"}, {"step": "H2* → H2(g)", "times": "3/2", "values": "as above"}, {"step": "Pt* → Pt(s)", "values": "as above"}, {"step": "6 PtSi(s) → Pt6Si5(s) + Si*", "reaction_energy_eV": {"rev-vdW-DF2": 0.8, "r²SCAN+rVV10": 0.7, "optB88-vdW": 0.73, "RPBE": 0.7}}, {"step": "Pt(s) + Si* → PtSi(s)", "values": "as above"}]}, "by_thermodynamics": {"about": "Each reactant's most favourable overall reaction by itself or with the film, whatever its rate, among the calculated solids and this network's gases, by rev-vdW-DF2's free energy at 300 °C.", "Pt(MeCp)(CH3)3": {"reaction": "PtSi(s) + Pt(MeCp)(CH3)3(g) → Pt2Si(s) + 5 C(s) + 4 CH4(g)", "electronic energy, and free energy at 200, 300 and 400 °C with each gas at 1 bar, in eV": {"rev-vdW-DF2": [-5.59, -7.23, -7.54, -7.83], "r²SCAN+rVV10": [-5.88, -7.52, -7.82, -8.11], "optB88-vdW": [-5.68, -7.32, -7.62, -7.92], "RPBE": [-5.17, -6.81, -7.12, -7.41]}, "agreement": "The functionals agree on the sign at 300 °C, where they differ by up to 0.70 eV, or 9% of its mean size."}, "Si2H6": {"reaction": "Si2H6(g) → 2 Si(s) + 3 H2(g)", "electronic energy, and free energy at 200, 300 and 400 °C with each gas at 1 bar, in eV": {"rev-vdW-DF2": [-0.58, -1.56, -1.74, -1.92], "r²SCAN+rVV10": [-0.48, -1.46, -1.64, -1.82], "optB88-vdW": [-0.52, -1.49, -1.67, -1.86], "RPBE": [-0.12, -1.1, -1.28, -1.46]}, "agreement": "The functionals agree on the sign at 300 °C, where they differ by up to 0.46 eV, or 29% of its mean size."}}, "decomposition_in_the_gas": {"method": "Single points in Gaussian bases in our DFT code, on PBE0-D3(BJ) structures, for the single steps that a search with the learned potential OrbMol-v2 found likeliest. Saddles have transition-state theory's rates, and bonds that break without one a ceiling, from rejoining at every collision. The rates are for 10 Pa of the vapour in 100 Pa of N2, and are forward ones alone, so less is lost where the products rejoin. Surfaces, chains and routes of several steps aren't counted, and can be far faster. Against 5 measured rates of silanes' and aluminium alkyls' eliminations at high pressure, the rates were off by a mean factor of 18.1 in ωB97M-V, 19.8 in PBE0-D3(BJ) and 86.0 in r²SCAN-D4. As free-energy barriers, in ωB97M-V, 8 differences between them of over 0.2 eV (0.68 on average) were 29% off, and 100% had the right sign. So ωB97M-V missed our pass mark (tenfold, with differences under 50% off and 85% right in sign). No transition metal's rate was checked, nor the slowing at low pressure. These rates aren't in the simulation.", "Pt(MeCp)(CH3)3": {"fastest_at_400_°C": "Pt(MeCp)(CH3)3 → Pt(MeCp)(CH3)2 + CH3", "doubts": ["The total lacks Pt(MeCp)(CH3)3 → Pt(MeCp)(CH2)(CH3) + CH4, which has no rate but may be faster."], "log10 of a ceiling on the calculated channels' forward rate per second at 200, 300 and 400 °C": {"ωB97M-V": [-5.0, -0.8, 2.1], "PBE0-D3(BJ)": [-4.4, -0.4, 2.5], "r²SCAN-D4": [-3.2, 0.7, 3.4], "ωB97M(2)": [-6.5, -2.1, 1.0], "CCSD(T)": [-6.0, -1.7, 1.4]}}, "Si2H6": {"fastest_at_400_°C": "Si2H6 → SiH4 + SiH2", "doubts": ["Some of these results are doubtful; see the notes after them."], "log10 of the calculated channels' forward rate per second at 200, 300 and 400 °C": {"ωB97M-V": [-7.6, -3.8, -1.2], "PBE0-D3(BJ)": [-9.8, -5.4, -2.5], "r²SCAN-D4": [-9.9, -5.5, -2.6], "ωB97M(2)": [-8.0, -4.1, -1.5], "CCSD(T)": [-8.0, -4.1, -1.5]}, "notes_on_the_results": {"doubts": ["This molecule is one of the check's. At 327 °C and high pressure, ωB97M-V's rate for single molecules is 25 times too fast."]}}}}, "simulated_growth": {"about": "Simulated every 25 °C. Growth is the metal's atoms a nm² in the last cycle, and counts from 0.15. It's unlimited, as in chemical vapour deposition, if it's over 30 or if a dose of the precursor by itself still deposits over a quarter as much after 200 to 1,900 s of it, on the shared steps, which lack any traps or routes that this cycle's add. That deposit may then still be changing, by tenfold or more. What one reactant deposits otherwise is named at about that share, and etching is a net loss of the metal. Such rates assume an endless supply of gas. Self-limited growth needn't be saturated, since the cycle may clear the residues that stop a reactant by itself. A window is where growth is self-limited, the metal's share of the deposit is within 9 at.% of the film's, the precursor doesn't go on depositing with its residues, and no foreign solid is named. One is named only if it's favoured at the end of every dose (in unlimited growth, of the precursor's), among the elements and the incomplete set of compounds, nearly all binary, that were calculated. The face also has to hold over one atom a nm² of each of its foreign elements, even if only in whole ligands, so a solid may be favoured within a window too. Of several, the one that gains most for each of its atoms is named, though another may be more stable. All four functionals put every checked deposition from a halide, a carbonyl or RuO4 too far uphill, by about half of its enthalpy's mean size, so a lack of growth, or etching, may be false even where they agree.", "doubt": "Any metal from the precursor by itself grows at this compound face's rates, though it would soon cover the face, so such growth may be false. The precursor's carbon has no sink in the model's main runs, so any that stays shuts the face, and limits the growth by assumption. A lack of deposition by the precursor alone, or a window's upper end, is therefore no sign that it's stable. In the other limit, if its carbon can also become graphite with no barrier, which may be too easy, the precursor alone still stops up to 650 °C in rev-vdW-DF2. Other residues, or fragments that don't reach bare C, can still shut the face, so that is no sign of stability either. Near or below the simulated amounts of Si*, DFT's layers rebuild the face or react, so their saturation is unsure, and a real face may go on reacting.", "rev-vdW-DF2": {"outcomes": {"50 to 200 °C": "no growth of PtSi", "225 °C": "no growth of PtSi, with solid SiC favoured", "250 to 650 °C": "no growth of PtSi, with solid C favoured"}, "°C": [100, 150, 200, 250, 300, 350, 400], "Pt in a cycle": [0, 0, 0, 0, 0, 0.009, 0.0065], "Si in a cycle": [0, 0, 0, 0, 0, 0.009, 0.0065], "Pt from the precursor alone, with no sink for its carbon": [0, 0, 0, 0, 0, 0.014], "Pt from the precursor alone, if its residues can form solids, and its carbon graphite, with no barrier": [0, 0, 0, 0, 0, 0.014], "still_changing_in_the_last_cycle": "350 °C", "C left in broken ligands by its first dose": [6.1, 6.1, 6.1, 6.1, 6.0, 5.9, 6.2], "at_400_°C_where_the_cycles_give_no_growth": {"left_on_each_nm2": {"cyclo[C(CH)CCHCHCH]*": 2.0, "cyclo[C(CH)CCCHCH]*": 0.51}, "most_limiting_step": "Pt(MeCp)(CH3)3* → Pt(MeCp)(CH3)2* + CH3*, in the dose and purge of Pt(MeCp)(CH3)3. Its barrier on the bare face is 0.60 eV. Made ten times faster both ways, it raises the growth a few cycles later from 0.0065 to 0.032, the most of 24 tried that pile up no residue. Over the last 20 of 200 more cycles the mean growth is 0.058 with that haste, and 0.0065 without."}}, "r²SCAN+rVV10": {"outcomes": {"50 to 225 °C": "no growth of PtSi", "250 to 375 °C": "no growth of PtSi, with solid SiC favoured", "400 to 450 °C": "no growth of PtSi, with solid C favoured", "475 to 550 °C": "no growth of PtSi, with solid SiC favoured", "575 to 600 °C": "no growth of PtSi, with solid C favoured", "625 °C": "no growth of PtSi, with solid SiC favoured", "650 °C": "no growth of PtSi, with solid C favoured"}, "°C": [100, 150, 200, 250, 300, 350, 400], "Pt in a cycle": [0, 0, 0, 0, 0, 0.0063, 0], "Si in a cycle": [0, 0, 0, 0, 0, 0.0063, 0], "Pt from the precursor alone, with no sink for its carbon": [0, 0, 0, 0, 0, 0, 0.011], "Pt from the precursor alone, if its residues can form solids, and its carbon graphite, with no barrier": [0, 0, 0, 0, 0, 0, 0.011], "still_changing_in_the_last_cycle": "375 °C", "C left in broken ligands by its first dose": [6.1, 6.1, 6.1, 6.1, 6.1, 6.1, 6.2], "at_400_°C_where_the_cycles_give_no_growth": {"left_on_each_nm2": {"cyclo[C(CH)CCHCHCH]*": 2.4, "cyclo[C(CH)CCCHCH]*": 0.15, "H*": 0.098}, "most_limiting_step": "Pt(MeCp)(CH3)3* → Pt(MeCp)(CH3)2* + CH3*, in the dose and purge of Pt(MeCp)(CH3)3. Its barrier on the bare face is 0.65 eV. Made ten times faster both ways, it raises the growth a few cycles later from 0.0016 to 0.0055, the most of 21 tried that pile up no residue. Over the last 20 of 200 more cycles the mean growth is 0.0069 with that haste, and 0.0015 without."}}, "optB88-vdW": {"°C": [100, 150, 200, 250, 300, 350, 400], "Pt in a cycle": [0, 0, 0, 0, 0.0052, 0.025], "Si in a cycle": [0, 0, 0, 0, 0.0052, 0.025], "Pt from the precursor alone, with no sink for its carbon": [0, 0, 0, 0, 0], "Pt from the precursor alone, if its residues can form solids, and its carbon graphite, with no barrier": [0, 0, 0, 0, 0], "earlier_cycles_that_did_grow_where_the_last_doesn't,_if_ten_or_more": {"400 °C": 12}, "C left in broken ligands by its first dose": [6.1, 6.1, 6.1, 6.0, 5.8], "at_400_°C_where_the_cycles_give_no_growth": {"most_limiting_step": "Pt(MeCp)(CH3)3* → Pt(MeCp)(CH3)2* + CH3*, in the dose and purge of Pt(MeCp)(CH3)3. Its barrier on the bare face is 0.55 eV. Made ten times faster both ways, it raises the growth a few cycles later from 0.064 to 0.26, the most of 14 tried that pile up no residue. Over the last 20 of 200 more cycles the mean growth is 0.4 with that haste, and 0.064 without."}}, "RPBE": {"outcomes": {"50 to 650 °C": "no growth of PtSi"}, "°C": [100, 150, 200, 250, 300, 350, 400], "Pt in a cycle": [0, 0, 0, 0, 0, 0, 0], "Si in a cycle": [0, 0, 0, 0, 0, 0, 0], "Pt from the precursor alone, with no sink for its carbon": [0, 0, 0, 0, 0, 0, 0], "Pt from the precursor alone, if its residues can form solids, and its carbon graphite, with no barrier": [0, 0, 0, 0, 0, 0, 0], "C left in broken ligands by its first dose": [0, 0, 0, 0, 0, 0, 0], "at_400_°C_where_the_cycles_give_no_growth": {"left_on_each_nm2": {"Si*": 11}, "most_limiting_step": "Pt(MeCp)(CH3)3* → Pt(MeCp)(CH3)2* + CH3*, in the dose and purge of Pt(MeCp)(CH3)3. Its barrier on the bare face is 0.70 eV. Made ten times faster both ways, it raises the growth a few cycles later from 1.1e-06 to 8.2e-06, the most of 16 tried that pile up no residue. Over the last 20 of 200 more cycles the mean growth is 8.2e-06 with that haste, and 1.1e-06 without."}}, "rev-vdW-DF2, if every adsorbate crowds every other": {"50 to 225 °C": "no growth of PtSi", "250 °C": "no growth of PtSi, with solid SiC favoured", "275 to 325 °C": "no growth of PtSi, with solid C favoured", "350 to 650 °C": "no growth of PtSi"}}, "one_simulated_cycle": {"about": "Cycle 100 of rev-vdW-DF2's simulation at 400 °C, on each nm². Only the largest amounts are given.", "doses": [{"dose": "Pt(MeCp)(CH3)3", "gases_given_off_less_taken_up": {"H2(g)": 0.0079, "Pt(MeCp)(CH3)3(g)": -0.0065, "C2H4(g)": 0.0064, "cyclo[C(CH2)CHCHCHCH](g)": 0.0061}, "left_after_its_purge": {"Si*": 16, "cyclo[C(CH)CCHCHCH]*": 2.0, "cyclo[C(CH)CCCHCH]*": 0.5}, "change_in_solids": {}}, {"dose": "Si2H6", "gases_given_off_less_taken_up": {"H2(g)": 0.016}, "left_after_its_purge": {"Si*": 16, "cyclo[C(CH)CCHCHCH]*": 2.0, "cyclo[C(CH)CCCHCH]*": 0.51}, "change_in_solids": {}}]}, "simulated_window_up_to_400_°C": {"rev-vdW-DF2": "none", "r²SCAN+rVV10": "none", "optB88-vdW": "none", "RPBE": "none", "agreement": "No functional has one.", "rev-vdW-DF2, if every adsorbate crowds every other": "none"}}